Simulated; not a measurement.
{"formula": "MgTa4Pt5", "space_group": "P4/mmm", "property": "Bader charges", "method": {"name": "r²SCAN, with Bader's analysis of the density", "program": "our DFT code", "known_error": "In our tests on over 100 crystals, our DFT code's and VASP's mean charges of an element differed by 0.01 e in the median, and by about 0.3 e at most, in perchlorates, where our DFT code's match a calculation with all the electrons."}, "notes": ["Sites are numbered by element in the order of the structure's list, and are given only where an element's atoms differ by 0.05 e or more.", "A Bader charge is not an oxidation state: in a salt it's usually smaller, and in an alloy it also counts how the atoms share the space.", "Our own script averages the atoms' charges, and gives any maximum of the density on a bond between two like atoms of a non-metal or metalloid to those atoms.", "Electrons between the atoms, as in an electride, count as an atom's unless the density has a maximum there.", "The values leave out spin–orbit coupling."], "structure": {"cell": {"a": 2.829, "c": 19.987}, "sites": [["Mg", "1a", 0, 0, 0], ["Ta", "2g", 0, 0, 0.1943], ["Ta", "2g", 0, 0, 0.3983], ["Pt", "1d", 0.5, 0.5, 0.5], ["Pt", "2h", 0.5, 0.5, 0.0964], ["Pt", "2h", 0.5, 0.5, 0.296]], "relaxed_in": "r²SCAN", "starting_structure": "a calculated one from the Alexandria database"}, "values": {"mean_charges_e": {"Mg": 1.6, "Ta": 1.2, "Pt": -1.28}, "charges_of_unlike_sites_e": {"Pt1": -1.19, "Pt2": -1.43, "Pt3": -1.18}, "mean_basin_volumes_Å3": {"Mg": 5.2, "Ta": 13.4, "Pt": 20.2}}, "ground_state": {"method": "r²SCAN", "program": "our DFT code", "energy_above_hull_meV_per_atom": 5, "magnetic_order": "none"}, "run_times": {"this_property": ["Our DFT code, r²SCAN single point with Bader charges (10 atoms, 576 k-points): 38 s on 4 vCPUs (AMD EPYC)."]}}